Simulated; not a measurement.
{"series": "Selective deposition: Si(OH)(OtBu)₃ [tris(tert-butoxy)(hydroxy)silane] on each surface", "what_changes": "the surface", "about": "These values are gathered from the members' own records, and the series may have further members that aren't given here. A pair of members is compared in the methods that have both. The methods disagree on it if two put it in opposite orders, each by more than any stated margin, and it's otherwise too close to tell if one is within that margin. Signs are counted likewise. A percentage is null where the mean size is within the margin. Agreement between methods doesn't show that they're right.", "quantities": [{"quantity": "the whole molecule's adsorption energy, in eV", "methods_and_checks": ["Plane-wave PAW DFT on slabs in the DFT code. Learned potentials proposed the structures, r²SCAN+rVV10 converged them, and any other method is a single point on those. Energies have no zero-point terms. The fastest of the searched reactions is taken for each member, by transition-state theory at 250 °C and 10 Pa, so its sort can change along the series. No rate can exceed the gas's collisions with a site. A star marks what is bound to the surface, and an amorphous face is one small patch, whose sites may not be typical. A product can fall back until its by-product leaves, or until a further step uses it up, which is assumed to take a second. An H atom that splits off an arriving molecule on a metal is assumed not to return. This method's transition states missed our check against measurements: r²SCAN+rVV10 put 18 of 19, mostly of small molecules on silicon and metals, lower against the gas than experiments do, and was off by 0.38 eV on average (76% of their mean size, or 3.7 decades in a rate at 250 °C), and rev-vdW-DF2 by 0.30 eV (59%). A second check judged r²SCAN+rVV10's mean errors by pass marks that we fixed beforehand. Its measurements are mostly of small molecules, and its desorptions mostly of weakly bound ones, near 200 K. The 55 free-energy barriers to desorption from metals were 22% off, mostly too high, which passes, but is no better than guessing one value for all (rev-vdW-DF2 was 30% off, mostly too low, and misses). Without Au and Ag r²SCAN+rVV10's error is 32%, which would miss. The 31 on bare oxides and graphite were 18% off, which passes (rev-vdW-DF2 was 29% off, and misses). The 20 prefactors of desorption were 1.5 decades off, mostly too high, which only just passes, but is no better than guessing one value for all. The 16 free-energy barriers to a first reaction on metals were 26% off, mostly too low, which misses (rev-vdW-DF2 was 26% off, mostly too low, and misses). The 14 free-energy barriers to a layer's decomposition on metals were 51% off, mostly too high, which misses, and is no better than guessing one value for all (rev-vdW-DF2 was 50% off, and misses). The worst was four times too high, in a perfect layer that left its fragments no free site, and 3 more layers gave no value. The 10 chances that a precursor reacts at a collision were 4.2 decades off, too high in 8, which misses, and is no better than guessing one value for all (rev-vdW-DF2 was 4.0 decades off, too high in 8, and misses). About half of those references are our estimates from the dose that saturates a face, whereas the calculation is for its best site. The 12 chances that H₂ or CH₄ reacts at a collision with a metal were 1.6 decades off, too high in 12, which passes (rev-vdW-DF2 was 1.0 decades off, too high in 10, and passes). The 43 full layers' densities were 27% off, which misses. On metals the outcome was right for 42 of 43 molecules that react on heating, and 18 of 27 that leave whole, which misses. Another 5 of its slowest cases hadn't ended. No rate was checked for a precursor of Mo, Ru or Hf, on a native oxide, or for any precursor on a layer. These are calculated steps on ideal slabs, and no forecast of whether or where a film grows, even where the methods agree. A rule that we built on such steps called 22 of 50 published cases of selective deposition rightly (44%), where always saying “no selectivity” gets 25."], "members": [{"member": "amorphous SiO₂ with 4.1 OH per nm²", "r²SCAN+rVV10": -1.54, "rev-vdW-DF2": -1.44, "optB88-vdW": -1.87, "HSE06-D3(BJ)": -1.63, "ωB97M-V": -1.57}, {"member": "amorphous Si₃N₄ with 4.3 NH₂ and 4.3 NH per nm²", "note": "The bound molecule comes within 2.7 Å of its periodic image, so its energy includes that contact.", "r²SCAN+rVV10": -1.44, "rev-vdW-DF2": -1.31, "optB88-vdW": -1.69, "HSE06-D3(BJ)": -1.58, "ωB97M-V": -1.52}, {"member": "bare Cu(111)", "note": "Its cell is the wider one.", "r²SCAN+rVV10": -1.31, "rev-vdW-DF2": -0.94, "optB88-vdW": -1.22}, {"member": "bare Mo(110)", "note": "The bound molecule comes within 2.5 Å of its periodic image, so its energy includes that contact. The bound molecule has a bond far longer than in the gas (Si–O, by 23%), so it's only loosely called whole.", "r²SCAN+rVV10": -1.94, "rev-vdW-DF2": -1.59, "optB88-vdW": -1.7}, {"member": "bare Ru(0001)", "note": "The bound molecule comes within 2.6 Å of its periodic image, so its energy includes that contact.", "r²SCAN+rVV10": -1.77, "rev-vdW-DF2": -1.39, "optB88-vdW": -1.7}, {"member": "bare W(110)", "note": "The bound molecule comes within 2.5 Å of its periodic image, so its energy includes that contact. The bound molecule has a bond far longer than in the gas (Si–O, by 22%), so it's only loosely called whole.", "r²SCAN+rVV10": -2.05, "rev-vdW-DF2": -1.57, "optB88-vdW": -1.61}, {"member": "methylated amorphous SiO₂ (a model of SiOCH), with 2.8 Si–CH₃ and 1.4 OH per nm²", "r²SCAN+rVV10": -1.09, "rev-vdW-DF2": -0.99, "optB88-vdW": -1.37, "HSE06-D3(BJ)": -1.19, "ωB97M-V": -1.14}], "agreement": {"margin": 0.03, "all methods": {"on_each_member's_sign": {"agree": 7, "disagree": 0}, "on_each_pair's_order": {"agree": 11, "disagree": 7, "too_close_to_tell": 3}}, "rev-vdW-DF2 against r²SCAN+rVV10": {"on_each_member's_sign": {"agree": 7, "disagree": 0}, "on_each_pair's_order": {"agree": 18, "disagree": 2, "too_close_to_tell": 1}, "mean_difference": 0.273, "mean_absolute_difference_as_percent_of_the_mean_size": 17.1, "mean_absolute_difference_in_changes_between_members_as_percent_of_their_mean_size": 43.4}, "optB88-vdW against r²SCAN+rVV10": {"on_each_member's_sign": {"agree": 7, "disagree": 0}, "on_each_pair's_order": {"agree": 11, "disagree": 7, "too_close_to_tell": 3}, "mean_difference": -0.00286, "mean_absolute_difference_as_percent_of_the_mean_size": 15.3, "mean_absolute_difference_in_changes_between_members_as_percent_of_their_mean_size": 82.6}, "HSE06-D3(BJ) against r²SCAN+rVV10": {"on_each_member's_sign": {"agree": 3, "disagree": 0}, "on_each_pair's_order": {"agree": 3, "disagree": 0}, "mean_difference": -0.11, "mean_absolute_difference_as_percent_of_the_mean_size": 8.1, "mean_absolute_difference_in_changes_between_members_as_percent_of_their_mean_size": 11.1}, "ωB97M-V against r²SCAN+rVV10": {"on_each_member's_sign": {"agree": 3, "disagree": 0}, "on_each_pair's_order": {"agree": 3, "disagree": 0}, "mean_difference": -0.0533, "mean_absolute_difference_as_percent_of_the_mean_size": 3.9, "mean_absolute_difference_in_changes_between_members_as_percent_of_their_mean_size": 11.1}}}, {"quantity": "the energy of the fastest reaction's top, from the reactants, in eV", "methods_and_checks": ["Plane-wave PAW DFT on slabs in the DFT code. Learned potentials proposed the structures, r²SCAN+rVV10 converged them, and any other method is a single point on those. Energies have no zero-point terms. The fastest of the searched reactions is taken for each member, by transition-state theory at 250 °C and 10 Pa, so its sort can change along the series. No rate can exceed the gas's collisions with a site. A star marks what is bound to the surface, and an amorphous face is one small patch, whose sites may not be typical. A product can fall back until its by-product leaves, or until a further step uses it up, which is assumed to take a second. An H atom that splits off an arriving molecule on a metal is assumed not to return. This method's transition states missed our check against measurements: r²SCAN+rVV10 put 18 of 19, mostly of small molecules on silicon and metals, lower against the gas than experiments do, and was off by 0.38 eV on average (76% of their mean size, or 3.7 decades in a rate at 250 °C), and rev-vdW-DF2 by 0.30 eV (59%). A second check judged r²SCAN+rVV10's mean errors by pass marks that we fixed beforehand. Its measurements are mostly of small molecules, and its desorptions mostly of weakly bound ones, near 200 K. The 55 free-energy barriers to desorption from metals were 22% off, mostly too high, which passes, but is no better than guessing one value for all (rev-vdW-DF2 was 30% off, mostly too low, and misses). Without Au and Ag r²SCAN+rVV10's error is 32%, which would miss. The 31 on bare oxides and graphite were 18% off, which passes (rev-vdW-DF2 was 29% off, and misses). The 20 prefactors of desorption were 1.5 decades off, mostly too high, which only just passes, but is no better than guessing one value for all. The 16 free-energy barriers to a first reaction on metals were 26% off, mostly too low, which misses (rev-vdW-DF2 was 26% off, mostly too low, and misses). The 14 free-energy barriers to a layer's decomposition on metals were 51% off, mostly too high, which misses, and is no better than guessing one value for all (rev-vdW-DF2 was 50% off, and misses). The worst was four times too high, in a perfect layer that left its fragments no free site, and 3 more layers gave no value. The 10 chances that a precursor reacts at a collision were 4.2 decades off, too high in 8, which misses, and is no better than guessing one value for all (rev-vdW-DF2 was 4.0 decades off, too high in 8, and misses). About half of those references are our estimates from the dose that saturates a face, whereas the calculation is for its best site. The 12 chances that H₂ or CH₄ reacts at a collision with a metal were 1.6 decades off, too high in 12, which passes (rev-vdW-DF2 was 1.0 decades off, too high in 10, and passes). The 43 full layers' densities were 27% off, which misses. On metals the outcome was right for 42 of 43 molecules that react on heating, and 18 of 27 that leave whole, which misses. Another 5 of its slowest cases hadn't ended. No rate was checked for a precursor of Mo, Ru or Hf, on a native oxide, or for any precursor on a layer. These are calculated steps on ideal slabs, and no forecast of whether or where a film grows, even where the methods agree. A rule that we built on such steps called 22 of 50 published cases of selective deposition rightly (44%), where always saying “no selectivity” gets 25."], "members": [{"member": "amorphous SiO₂ with 4.1 OH per nm²", "note": "Si(OH)(OtBu)₃ → C₁₂H₂₇O₄Si* + H*, by O–H scission, opening one of the face's Si–O bonds.", "r²SCAN+rVV10": -0.26, "rev-vdW-DF2": -0.18, "optB88-vdW": -0.54, "HSE06-D3(BJ)": -0.33, "ωB97M-V": -0.26}, {"member": "amorphous Si₃N₄ with 4.3 NH₂ and 4.3 NH per nm²", "note": "Si(OH)(OtBu)₃ → C₁₂H₂₇O₄Si* + H*, by O–H scission, opening one of the face's Si–N bonds. The bound molecule comes within 2.7 Å of its periodic image, so its energy includes that contact.", "r²SCAN+rVV10": -0.53, "rev-vdW-DF2": -0.46, "optB88-vdW": -0.87, "HSE06-D3(BJ)": -0.6, "ωB97M-V": -0.6}, {"member": "bare Cu(111)", "note": "Si(OH)(OtBu)₃ → C₁₂H₂₇O₄Si* + H*, by O–H scission. Its cell is the wider one.", "r²SCAN+rVV10": -0.41, "rev-vdW-DF2": 0.03, "optB88-vdW": -0.22}, {"member": "bare Mo(110)", "note": "Si(OH)(OtBu)₃ → Si(OH)(OtBu)₂* + OtBu*. The bound molecule comes within 2.5 Å of its periodic image, so its energy includes that contact. The bound molecule has a bond far longer than in the gas (Si–O, by 23%), so it's only loosely called whole.", "r²SCAN+rVV10": -1.68, "rev-vdW-DF2": -1.4, "optB88-vdW": -1.51}, {"member": "bare Ru(0001)", "note": "Si(OH)(OtBu)₃ → C₁₂H₂₇O₄Si* + H*, by O–H scission. The bound molecule comes within 2.6 Å of its periodic image, so its energy includes that contact.", "r²SCAN+rVV10": -1.32, "rev-vdW-DF2": -0.86, "optB88-vdW": -1.09}, {"member": "bare W(110)", "note": "Si(OH)(OtBu)₃ → Si(OH)(OtBu)₂* + OtBu*. The bound molecule comes within 2.5 Å of its periodic image, so its energy includes that contact. The bound molecule has a bond far longer than in the gas (Si–O, by 22%), so it's only loosely called whole.", "r²SCAN+rVV10": -1.87, "rev-vdW-DF2": -1.49, "optB88-vdW": -1.55}, {"member": "methylated amorphous SiO₂ (a model of SiOCH), with 2.8 Si–CH₃ and 1.4 OH per nm²", "note": "O–H* + Si(OH)(OtBu)₃ → O–Si(OH)(OtBu)₂* + tBuOH.", "r²SCAN+rVV10": 0.1, "rev-vdW-DF2": 0.16, "optB88-vdW": -0.24, "HSE06-D3(BJ)": 0.07, "ωB97M-V": 0.05}], "agreement": {"margin": 0.03, "all methods": {"on_each_member's_sign": {"agree": 5, "disagree": 1, "too_close_to_tell": 1}, "on_each_pair's_order": {"agree": 19, "disagree": 1, "too_close_to_tell": 1}}, "rev-vdW-DF2 against r²SCAN+rVV10": {"on_each_member's_sign": {"agree": 6, "disagree": 0, "too_close_to_tell": 1}, "on_each_pair's_order": {"agree": 20, "disagree": 1}, "mean_difference": 0.253, "mean_absolute_difference_as_percent_of_the_mean_size": 28.7, "mean_absolute_difference_in_changes_between_members_as_percent_of_their_mean_size": 23.2}, "optB88-vdW against r²SCAN+rVV10": {"on_each_member's_sign": {"agree": 6, "disagree": 1}, "on_each_pair's_order": {"agree": 19, "disagree": 1, "too_close_to_tell": 1}, "mean_difference": -0.00714, "mean_absolute_difference_as_percent_of_the_mean_size": 30.3, "mean_absolute_difference_in_changes_between_members_as_percent_of_their_mean_size": 37.2}, "HSE06-D3(BJ) against r²SCAN+rVV10": {"on_each_member's_sign": {"agree": 3, "disagree": 0}, "on_each_pair's_order": {"agree": 3, "disagree": 0}, "mean_difference": -0.0567, "mean_absolute_difference_as_percent_of_the_mean_size": 19.1, "mean_absolute_difference_in_changes_between_members_as_percent_of_their_mean_size": 6.3}, "ωB97M-V against r²SCAN+rVV10": {"on_each_member's_sign": {"agree": 3, "disagree": 0}, "on_each_pair's_order": {"agree": 3, "disagree": 0}, "mean_difference": -0.04, "mean_absolute_difference_as_percent_of_the_mean_size": 13.5, "mean_absolute_difference_in_changes_between_members_as_percent_of_their_mean_size": 11.1}}}, {"quantity": "the fastest reaction's barrier from the bound molecule, in eV", "methods_and_checks": ["Plane-wave PAW DFT on slabs in the DFT code. Learned potentials proposed the structures, r²SCAN+rVV10 converged them, and any other method is a single point on those. Energies have no zero-point terms. The fastest of the searched reactions is taken for each member, by transition-state theory at 250 °C and 10 Pa, so its sort can change along the series. No rate can exceed the gas's collisions with a site. A star marks what is bound to the surface, and an amorphous face is one small patch, whose sites may not be typical. A product can fall back until its by-product leaves, or until a further step uses it up, which is assumed to take a second. An H atom that splits off an arriving molecule on a metal is assumed not to return. This method's transition states missed our check against measurements: r²SCAN+rVV10 put 18 of 19, mostly of small molecules on silicon and metals, lower against the gas than experiments do, and was off by 0.38 eV on average (76% of their mean size, or 3.7 decades in a rate at 250 °C), and rev-vdW-DF2 by 0.30 eV (59%). A second check judged r²SCAN+rVV10's mean errors by pass marks that we fixed beforehand. Its measurements are mostly of small molecules, and its desorptions mostly of weakly bound ones, near 200 K. The 55 free-energy barriers to desorption from metals were 22% off, mostly too high, which passes, but is no better than guessing one value for all (rev-vdW-DF2 was 30% off, mostly too low, and misses). Without Au and Ag r²SCAN+rVV10's error is 32%, which would miss. The 31 on bare oxides and graphite were 18% off, which passes (rev-vdW-DF2 was 29% off, and misses). The 20 prefactors of desorption were 1.5 decades off, mostly too high, which only just passes, but is no better than guessing one value for all. The 16 free-energy barriers to a first reaction on metals were 26% off, mostly too low, which misses (rev-vdW-DF2 was 26% off, mostly too low, and misses). The 14 free-energy barriers to a layer's decomposition on metals were 51% off, mostly too high, which misses, and is no better than guessing one value for all (rev-vdW-DF2 was 50% off, and misses). The worst was four times too high, in a perfect layer that left its fragments no free site, and 3 more layers gave no value. The 10 chances that a precursor reacts at a collision were 4.2 decades off, too high in 8, which misses, and is no better than guessing one value for all (rev-vdW-DF2 was 4.0 decades off, too high in 8, and misses). About half of those references are our estimates from the dose that saturates a face, whereas the calculation is for its best site. The 12 chances that H₂ or CH₄ reacts at a collision with a metal were 1.6 decades off, too high in 12, which passes (rev-vdW-DF2 was 1.0 decades off, too high in 10, and passes). The 43 full layers' densities were 27% off, which misses. On metals the outcome was right for 42 of 43 molecules that react on heating, and 18 of 27 that leave whole, which misses. Another 5 of its slowest cases hadn't ended. No rate was checked for a precursor of Mo, Ru or Hf, on a native oxide, or for any precursor on a layer. These are calculated steps on ideal slabs, and no forecast of whether or where a film grows, even where the methods agree. A rule that we built on such steps called 22 of 50 published cases of selective deposition rightly (44%), where always saying “no selectivity” gets 25."], "members": [{"member": "amorphous SiO₂ with 4.1 OH per nm²", "note": "Si(OH)(OtBu)₃ → C₁₂H₂₇O₄Si* + H*, by O–H scission, opening one of the face's Si–O bonds.", "r²SCAN+rVV10": 1.27, "rev-vdW-DF2": 1.26, "optB88-vdW": 1.32, "HSE06-D3(BJ)": 1.3, "ωB97M-V": 1.3}, {"member": "amorphous Si₃N₄ with 4.3 NH₂ and 4.3 NH per nm²", "note": "Si(OH)(OtBu)₃ → C₁₂H₂₇O₄Si* + H*, by O–H scission, opening one of the face's Si–N bonds. The bound molecule comes within 2.7 Å of its periodic image, so its energy includes that contact.", "r²SCAN+rVV10": 0.91, "rev-vdW-DF2": 0.85, "optB88-vdW": 0.82, "HSE06-D3(BJ)": 0.98, "ωB97M-V": 0.92}, {"member": "bare Cu(111)", "note": "Si(OH)(OtBu)₃ → C₁₂H₂₇O₄Si* + H*, by O–H scission. Its cell is the wider one.", "r²SCAN+rVV10": 0.89, "rev-vdW-DF2": 0.97, "optB88-vdW": 1.01}, {"member": "bare Mo(110)", "note": "Si(OH)(OtBu)₃ → Si(OH)(OtBu)₂* + OtBu*. The bound molecule comes within 2.5 Å of its periodic image, so its energy includes that contact. The bound molecule has a bond far longer than in the gas (Si–O, by 23%), so it's only loosely called whole.", "r²SCAN+rVV10": 0.26, "rev-vdW-DF2": 0.19, "optB88-vdW": 0.18}, {"member": "bare Ru(0001)", "note": "Si(OH)(OtBu)₃ → C₁₂H₂₇O₄Si* + H*, by O–H scission. The bound molecule comes within 2.6 Å of its periodic image, so its energy includes that contact.", "r²SCAN+rVV10": 0.45, "rev-vdW-DF2": 0.53, "optB88-vdW": 0.61}, {"member": "bare W(110)", "note": "Si(OH)(OtBu)₃ → Si(OH)(OtBu)₂* + OtBu*. The bound molecule comes within 2.5 Å of its periodic image, so its energy includes that contact. The bound molecule has a bond far longer than in the gas (Si–O, by 22%), so it's only loosely called whole.", "r²SCAN+rVV10": 0.19, "rev-vdW-DF2": 0.08, "optB88-vdW": 0.06}, {"member": "methylated amorphous SiO₂ (a model of SiOCH), with 2.8 Si–CH₃ and 1.4 OH per nm²", "note": "O–H* + Si(OH)(OtBu)₃ → O–Si(OH)(OtBu)₂* + tBuOH.", "r²SCAN+rVV10": 1.18, "rev-vdW-DF2": 1.15, "optB88-vdW": 1.12, "HSE06-D3(BJ)": 1.25, "ωB97M-V": 1.19}], "agreement": {"margin": 0.03, "all methods": {"on_each_member's_sign": {"agree": 7, "disagree": 0}, "on_each_pair's_order": {"agree": 20, "disagree": 0, "too_close_to_tell": 1}}, "rev-vdW-DF2 against r²SCAN+rVV10": {"on_each_member's_sign": {"agree": 7, "disagree": 0}, "on_each_pair's_order": {"agree": 20, "disagree": 0, "too_close_to_tell": 1}, "mean_difference": -0.0171, "mean_absolute_difference_as_percent_of_the_mean_size": 8.5, "mean_absolute_difference_in_changes_between_members_as_percent_of_their_mean_size": 16.6}, "optB88-vdW against r²SCAN+rVV10": {"on_each_member's_sign": {"agree": 7, "disagree": 0}, "on_each_pair's_order": {"agree": 20, "disagree": 0, "too_close_to_tell": 1}, "mean_difference": -0.00429, "mean_absolute_difference_as_percent_of_the_mean_size": 13.4, "mean_absolute_difference_in_changes_between_members_as_percent_of_their_mean_size": 25.6}, "HSE06-D3(BJ) against r²SCAN+rVV10": {"on_each_member's_sign": {"agree": 3, "disagree": 0}, "on_each_pair's_order": {"agree": 3, "disagree": 0}, "mean_difference": 0.0567, "mean_absolute_difference_as_percent_of_the_mean_size": 5.1, "mean_absolute_difference_in_changes_between_members_as_percent_of_their_mean_size": 11.1}, "ωB97M-V against r²SCAN+rVV10": {"on_each_member's_sign": {"agree": 3, "disagree": 0}, "on_each_pair's_order": {"agree": 3, "disagree": 0}, "mean_difference": 0.0167, "mean_absolute_difference_as_percent_of_the_mean_size": 1.5, "mean_absolute_difference_in_changes_between_members_as_percent_of_their_mean_size": 5.6}}}, {"quantity": "the fastest reaction's effective free-energy barrier G at 250 °C and 10 Pa, in eV, such that its rate for a site is (kT/h) exp(−G/kT)", "methods_and_checks": ["Plane-wave PAW DFT on slabs in the DFT code. Learned potentials proposed the structures, r²SCAN+rVV10 converged them, and any other method is a single point on those. Energies have no zero-point terms. The fastest of the searched reactions is taken for each member, by transition-state theory at 250 °C and 10 Pa, so its sort can change along the series. No rate can exceed the gas's collisions with a site. A star marks what is bound to the surface, and an amorphous face is one small patch, whose sites may not be typical. A product can fall back until its by-product leaves, or until a further step uses it up, which is assumed to take a second. An H atom that splits off an arriving molecule on a metal is assumed not to return. This method's transition states missed our check against measurements: r²SCAN+rVV10 put 18 of 19, mostly of small molecules on silicon and metals, lower against the gas than experiments do, and was off by 0.38 eV on average (76% of their mean size, or 3.7 decades in a rate at 250 °C), and rev-vdW-DF2 by 0.30 eV (59%). A second check judged r²SCAN+rVV10's mean errors by pass marks that we fixed beforehand. Its measurements are mostly of small molecules, and its desorptions mostly of weakly bound ones, near 200 K. The 55 free-energy barriers to desorption from metals were 22% off, mostly too high, which passes, but is no better than guessing one value for all (rev-vdW-DF2 was 30% off, mostly too low, and misses). Without Au and Ag r²SCAN+rVV10's error is 32%, which would miss. The 31 on bare oxides and graphite were 18% off, which passes (rev-vdW-DF2 was 29% off, and misses). The 20 prefactors of desorption were 1.5 decades off, mostly too high, which only just passes, but is no better than guessing one value for all. The 16 free-energy barriers to a first reaction on metals were 26% off, mostly too low, which misses (rev-vdW-DF2 was 26% off, mostly too low, and misses). The 14 free-energy barriers to a layer's decomposition on metals were 51% off, mostly too high, which misses, and is no better than guessing one value for all (rev-vdW-DF2 was 50% off, and misses). The worst was four times too high, in a perfect layer that left its fragments no free site, and 3 more layers gave no value. The 10 chances that a precursor reacts at a collision were 4.2 decades off, too high in 8, which misses, and is no better than guessing one value for all (rev-vdW-DF2 was 4.0 decades off, too high in 8, and misses). About half of those references are our estimates from the dose that saturates a face, whereas the calculation is for its best site. The 12 chances that H₂ or CH₄ reacts at a collision with a metal were 1.6 decades off, too high in 12, which passes (rev-vdW-DF2 was 1.0 decades off, too high in 10, and passes). The 43 full layers' densities were 27% off, which misses. On metals the outcome was right for 42 of 43 molecules that react on heating, and 18 of 27 that leave whole, which misses. Another 5 of its slowest cases hadn't ended. No rate was checked for a precursor of Mo, Ru or Hf, on a native oxide, or for any precursor on a layer. These are calculated steps on ideal slabs, and no forecast of whether or where a film grows, even where the methods agree. A rule that we built on such steps called 22 of 50 published cases of selective deposition rightly (44%), where always saying “no selectivity” gets 25."], "members": [{"member": "amorphous SiO₂ with 4.1 OH per nm²", "note": "Si(OH)(OtBu)₃ → C₁₂H₂₇O₄Si* + H*, by O–H scission, opening one of the face's Si–O bonds. No value is given, since a reaction is crossed far faster than any lasts, so that the rate would rest on what happens next."}, {"member": "amorphous Si₃N₄ with 4.3 NH₂ and 4.3 NH per nm²", "note": "Si(OH)(OtBu)₃ → C₁₂H₂₇O₄Si* + H*, by O–H scission, opening one of the face's Si–N bonds. In r²SCAN+rVV10 that rate is 10^0.6 s⁻¹. By r²SCAN+rVV10 at 250 °C its product mostly falls back, so its rate rests on the assumed further step, and would be higher if that is quicker. The bound molecule comes within 2.7 Å of its periodic image, so its energy includes that contact.", "r²SCAN+rVV10": 1.29, "rev-vdW-DF2": 1.5, "optB88-vdW": 1.07, "HSE06-D3(BJ)": 1.25, "ωB97M-V": 1.19}, {"member": "bare Cu(111)", "note": "Si(OH)(OtBu)₃ → C₁₂H₂₇O₄Si* + H*, by O–H scission. In r²SCAN+rVV10 that rate is 10^3.6 s⁻¹. Its cell is the wider one.", "r²SCAN+rVV10": 0.98, "rev-vdW-DF2": 1.41, "optB88-vdW": 1.16}, {"member": "bare Mo(110)", "note": "Si(OH)(OtBu)₃ → Si(OH)(OtBu)₂* + OtBu*. In r²SCAN+rVV10 that rate is 10^4.2 s⁻¹. The bound molecule comes within 2.5 Å of its periodic image, so its energy includes that contact. The bound molecule has a bond far longer than in the gas (Si–O, by 23%), so it's only loosely called whole.", "r²SCAN+rVV10": 0.92, "rev-vdW-DF2": 0.92, "optB88-vdW": 0.92}, {"member": "bare Ru(0001)", "note": "Si(OH)(OtBu)₃ → C₁₂H₂₇O₄Si* + H*, by O–H scission. In r²SCAN+rVV10 that rate is 10^4.2 s⁻¹. The bound molecule comes within 2.6 Å of its periodic image, so its energy includes that contact.", "r²SCAN+rVV10": 0.92, "rev-vdW-DF2": 0.92, "optB88-vdW": 0.92}, {"member": "bare W(110)", "note": "Si(OH)(OtBu)₃ → Si(OH)(OtBu)₂* + OtBu*. In r²SCAN+rVV10 that rate is 10^4.2 s⁻¹. The bound molecule comes within 2.5 Å of its periodic image, so its energy includes that contact. The bound molecule has a bond far longer than in the gas (Si–O, by 22%), so it's only loosely called whole.", "r²SCAN+rVV10": 0.92, "rev-vdW-DF2": 0.92, "optB88-vdW": 0.92}, {"member": "methylated amorphous SiO₂ (a model of SiOCH), with 2.8 Si–CH₃ and 1.4 OH per nm²", "note": "O–H* + Si(OH)(OtBu)₃ → O–Si(OH)(OtBu)₂* + tBuOH. In r²SCAN+rVV10 that rate is 10^-5.5 s⁻¹.", "r²SCAN+rVV10": 1.92, "rev-vdW-DF2": 1.99, "optB88-vdW": 1.58, "HSE06-D3(BJ)": 1.89, "ωB97M-V": 1.87}], "agreement": {"margin": 0.05, "all methods": {"on_each_member's_sign": {"agree": 6, "disagree": 0}, "on_each_pair's_order": {"agree": 11, "disagree": 1, "too_close_to_tell": 3}}, "rev-vdW-DF2 against r²SCAN+rVV10": {"on_each_member's_sign": {"agree": 6, "disagree": 0}, "on_each_pair's_order": {"agree": 12, "disagree": 0, "too_close_to_tell": 3}, "mean_difference": 0.118, "mean_absolute_difference_as_percent_of_the_mean_size": 10.2, "mean_absolute_difference_in_changes_between_members_as_percent_of_their_mean_size": 46.2}, "optB88-vdW against r²SCAN+rVV10": {"on_each_member's_sign": {"agree": 6, "disagree": 0}, "on_each_pair's_order": {"agree": 11, "disagree": 1, "too_close_to_tell": 3}, "mean_difference": -0.0633, "mean_absolute_difference_as_percent_of_the_mean_size": 10.6, "mean_absolute_difference_in_changes_between_members_as_percent_of_their_mean_size": 52.8}, "HSE06-D3(BJ) against r²SCAN+rVV10": {"on_each_member's_sign": {"agree": 2, "disagree": 0}, "on_each_pair's_order": {"agree": 1, "disagree": 0}, "mean_difference": -0.035, "mean_absolute_difference_as_percent_of_the_mean_size": 2.2, "mean_absolute_difference_in_changes_between_members_as_percent_of_their_mean_size": 1.6}, "ωB97M-V against r²SCAN+rVV10": {"on_each_member's_sign": {"agree": 2, "disagree": 0}, "on_each_pair's_order": {"agree": 1, "disagree": 0}, "mean_difference": -0.075, "mean_absolute_difference_as_percent_of_the_mean_size": 4.7, "mean_absolute_difference_in_changes_between_members_as_percent_of_their_mean_size": 7.9}}}]}